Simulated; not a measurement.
{"formula": "K3SiH7", "space_group": "C2/m", "property": "spin–orbit splittings at the band edges", "method": {"name": "r²SCAN with spin–orbit coupling", "program": "dft", "known_error": "In our tests on 11 semiconductors with no atom heavier than tellurium, r²SCAN's split-off energies were typically 5% under the measured ones (in Carrier and Wei, arXiv:cond-mat/0403409), while its gaps are usually too narrow, and its spin splittings have had only one test against measurement (Sakano et al., arXiv:1205.3005)."}, "notes": ["The bands, and so the gap, were made self-consistent with spin–orbit coupling, with no atom moved.", "The crystal has an inversion, which with time reversal keeps every level twofold, so no band's spins are split.", "Coordinates of k are in the reciprocal axes of the conventional cell.", "The remaining notes are on the crystal's structure and ground state.", "The gap in r²SCAN is typically 20 to 30% too narrow, by our tests."], "structure": {"cell": {"a": 7.445, "b": 7.556, "c": 5.749, "beta": 92.15}, "sites": [["K", "2a", 0, 0, 0], ["K", "4f", 0.25, 0.25, 0.5], ["Si", "2b", 0, 0.5, 0], ["H", "2c", 0, 0, 0.5], ["H", "4i", 0.4005, 0, 0.2467], ["H", "8j", 0.1348, 0.3501, 0.095]], "relaxed_in": "r²SCAN", "starting_structure": "a calculated one from the Alexandria database"}, "values": {"r²SCAN_gap_without_the_coupling_eV": 2.92, "r²SCAN_gap_with_the_coupling_eV": 2.92, "valence_top_at": "zone-boundary point k = (0, 1, 0)", "conduction_bottom_at": "Γ", "valence_spin_splitting_meV": 0, "valence_spin_splitting_coefficient_α_eV_Å": 0, "conduction_spin_splitting_meV": 0, "conduction_spin_splitting_coefficient_α_eV_Å": 0}, "ground_state": {"method": "r²SCAN", "program": "dft", "energy_above_hull_meV_per_atom": 57, "magnetic_order": "none"}, "notes_on_the_results": {"notes": ["Without the coupling, neither edge is a threefold level that lies clear of the other bands, so no split-off energy is given."]}, "run_times": {"this_property": ["r²SCAN+SOC single point with band energies (11 atoms, 54 k-points, with a search for the band edges over many further k-points): 7 s on 16 vCPUs (Intel Xeon)."]}}